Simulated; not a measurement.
{"formula": "SbI3", "space_group": "R-3", "property": "relaxed structure and ground state", "method": {"name": "PBE+D3", "program": "dft", "in_general": "The crystal is relaxed with density functional theory in a plane-wave PAW code, using PBE+D3, with spin. That is PBE, a GGA functional, with the D3(BJ) correction for dispersion forces. DFT starts from a learned potential's guess (PET-MAD or PET-OMat) where that lies near the starting structure, and from the starting structure too where the guess goes far. A few collinear magnetic orders are tried wherever a moment survives, and the relaxation keeps the starting symmetry unless such an order lowers it. All this is at 0 K, for perfectly ordered crystals, without zero-point energy, spin–orbit coupling or a Hubbard U.", "caveats": ["Spin–orbit coupling, which is left out, may narrow this gap. In our tests on 207 iodides, pooled over methods from PBE and r²SCAN to hybrids and G₀W₀, it took 0.2 eV off the gap in the median, and up to 0.5."]}, "structure": {"cell": {"a": 7.393, "c": 20.484}, "sites": [["Sb", "6c", 0, 0, 0.1672], ["I", "18f", 0.0023, 0.3357, 0.92]], "relaxed_in": "PBE+D3", "starting_structure": "a measured one from the Crystallography Open Database", "before_relaxation": {"space_group": "R-3", "cell": {"a": 7.48, "c": 20.9}, "sites": [["Sb", "6c", 0, 0, 0.182], ["I", "18f", 0.002, 0.3415, 0.9195]]}}, "values": {"volume_Å3_per_atom": 40.4, "density_g_per_cm3": 5.16, "formation_energy_eV_per_atom": -0.33, "band_gap_eV": 2.0, "least_direct_gap_eV": 2.01, "magnetic_order": "none"}, "measured": ["Measured at an unlisted temperature: a = 7.480 Å and c = 20.900 Å (Zeitschrift für Kristallographie 123, 67, 1966; COD 8104286). The relaxed volume is 4.3% smaller. In the measured cell, the relaxed fractional coordinates put every atom within 0.31 Å of its measured place."], "notes_on_the_results": {"notes": ["Relaxed SbI₃: space group R-3, 8 atoms in the primitive cell, 40.40 Å³ per atom, 5.16 g/cm³", "Neighbours: Sb has 6 I (3 at 3.02 and 3 at 3.05 Å) [SbI₆ octahedron]. I has 2 Sb at 3.02 and 3.05 Å (89° apart).", "The strongest bonds, judged by their lengths, form layers, and the shortest contact between those is I–I at 4.09 Å.", "DFT ends in this structure both from the starting structure and from a learned potential's guess.", "Formation energy: −0.330 eV per atom, from rhombohedral Sb (space group R-3m) and solid I₂ (space group Cmce).", "Magnetism: no moments survive from a start with parallel spins.", "Band gap (PBE+D3): 2.00 eV, indirect, from a point near k = (0.08, 0.09, 0.94) to a point near k = (0, 0, 1). At their nearest, the two edges' k-points lie 0.15 Å⁻¹ apart. The least direct gap is 2.01 eV, at a point near k = (0, 0, 1). Spin–orbit coupling, which is left out, may narrow this gap. In our tests on 207 iodides, pooled over methods from PBE and r²SCAN to hybrids and G₀W₀, it took 0.2 eV off the gap in the median, and up to 0.5. Here k is in the reciprocal axes of the conventional cell."]}, "run_times": {"this_calculation": ["PBE+D3 single point, 2 runs (8 atoms, 3×3×3 k-mesh, spin-polarised): 8 s each on 4 vCPUs (AMD EPYC).", "PBE+D3 relaxation, 4 runs (8 atoms): from 17 s (25 k-points, 6 steps) to 46 s (5×5×5 k-mesh, 4 steps) on 4 vCPUs, summing to 2.0 min.", "PBE+D3 single point with band energies, 3 runs (8 atoms, 3×3×3 k-mesh): from 11 s (bands at 31 k-points) to 22 s (bands at 51 k-points) on 4 vCPUs, summing to 48 s.", "s-dftd3, D3 dispersion energies at several volumes (8 atoms): 1 s on 4 vCPUs (AMD EPYC).", "Together these used 12 vCPU-minutes."]}}